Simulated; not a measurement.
{"formula": "W2B", "space_group": "I4/mcm", "property": "phonon spectrum", "method": {"name": "harmonic phonons by finite displacements in r²SCAN", "program": "Our DFT code for the forces and phonopy 4.13 for the interpolation, with our own scripts for the force constants and sums", "known_error": "In our tests of r²SCAN, 11 of 136 crystals with a measured structure had an imaginary mode, and in 7 crystals whose lowest mode was at 20i to 73i cm⁻¹, VASP's lay within 9 cm⁻¹ of it."}, "notes": ["The force constants are from frozen waves at 4 distinct wavevectors, on a superlattice that is at least 9 Å across.", "The electrons are smeared by 0.15 eV, which weakens any anomaly that comes from the Fermi surface.", "The zone's boundary is listed only where a wave doubles the cell.", "In a metal an imaginary mode can depend on the functional: in our test on a compound without moments, one of about 70i cm⁻¹ in r²SCAN was a real 75 in PBEsol.", "The k-points can move a metal's low modes far: in our tests a denser mesh raised one by half in one metal, and made a large imaginary one real in another.", "The dispersion's lines are in the reciprocal axes of the conventional cell, and run from Γ up to the wave that doubles the primitive cell. A point with * is interpolated, which is least sure for the lowest branches, and can make a real mode imaginary. On a superlattice under 10 Å across, a low mode with * can be off by half or more, as one was in our test of HfVGe.", "A negative frequency is an imaginary one.", "Wavevectors q are in the reciprocal axes of the conventional cell.", "The values leave out spin–orbit coupling."], "caution": "Some of these results are doubtful; see the notes after them.", "values": {"has_imaginary_modes": true, "most_imaginary_frequency_cm-1": -74, "most_imaginary_at": "Γ", "highest_frequency_cm-1": 589, "optical_frequencies_at_gamma_cm-1": [-74, 167, 167, 179, 188, 188, 189, 200, 206, 356, 403, 567, 567, 589, 589], "frequencies_at_zone_boundary_cm-1": {"q = (1/2, 1/2, 0)": [95, 119, 121, 122, 124, 125, 143, 175, 177, 186, 192, 193, 344, 420, 553, 567, 577, 578], "q = (1/2, 0, 1/2)": [108, 108, 133, 133, 150, 150, 152, 152, 177, 177, 207, 207, 393, 393, 563, 563, 568, 568], "q = (0, 0, 1)": [120, 120, 140, 142, 142, 157, 157, 157, 185, 192, 192, 214, 336, 431, 565, 565, 568, 568]}, "dispersion_cm-1": {"(ζ, 0, 0)": {"ζ = 0": [-74, 0, 0, 0, 167, 167, 179, 188, 188, 189, 200, 206, 356, 403, 567, 567, 589, 589], "ζ = 1/4*": [-61, 54, 57, 81, 160, 161, 167, 181, 185, 194, 198, 203, 352, 408, 565, 566, 585, 586], "ζ = 1/2*": [50, 96, 106, 142, 146, 150, 153, 165, 180, 191, 194, 202, 344, 418, 563, 565, 577, 578], "ζ = 3/4*": [112, 116, 127, 139, 145, 146, 156, 174, 181, 182, 191, 210, 338, 427, 566, 567, 568, 569], "ζ = 1": [120, 120, 140, 142, 142, 157, 157, 157, 185, 192, 192, 214, 336, 431, 565, 565, 568, 568]}, "(ζ, ζ, 0)": {"ζ = 0": [-74, 0, 0, 0, 167, 167, 179, 188, 188, 189, 200, 206, 356, 403, 567, 567, 589, 589], "ζ = 1/8*": [-68, 32, 39, 63, 162, 165, 172, 185, 189, 189, 199, 205, 354, 406, 565, 567, 587, 587], "ζ = 1/4*": [-42, 63, 73, 117, 153, 158, 158, 171, 189, 191, 195, 200, 349, 412, 560, 567, 583, 583], "ζ = 3/8*": [59, 94, 101, 141, 143, 145, 148, 156, 187, 188, 192, 195, 346, 417, 556, 567, 579, 580], "ζ = 1/2": [95, 119, 121, 122, 124, 125, 143, 175, 177, 186, 192, 193, 344, 420, 553, 567, 577, 578]}, "(0, 0, ζ)": {"ζ = 0": [-74, 0, 0, 0, 167, 167, 179, 188, 188, 189, 200, 206, 356, 403, 567, 567, 589, 589], "ζ = 1/4*": [52, 52, 71, 85, 162, 162, 166, 182, 186, 186, 195, 218, 369, 403, 564, 564, 583, 583], "ζ = 1/2*": [96, 96, 150, 150, 152, 152, 157, 164, 176, 176, 183, 225, 389, 401, 560, 560, 573, 573], "ζ = 3/4*": [121, 121, 140, 140, 147, 162, 162, 162, 165, 183, 199, 213, 357, 424, 562, 562, 569, 569], "ζ = 1": [120, 120, 140, 142, 142, 157, 157, 157, 185, 192, 192, 214, 336, 431, 565, 565, 568, 568]}}, "density_of_states": {"bin_width_cm-1": 40, "percent_of_modes": [0, 2, 10, 26, 21, 6, 0, 0, 3, 4, 5, 0, 0, 2, 20], "percent_imaginary": 0.4}, "mean_frequency_cm-1": null, "zero_point_energy_meV_per_atom": null, "vibrational_entropy_J_per_K_mol_atoms": null, "isochoric_heat_capacity_J_per_K_mol_atoms": null}, "structure": {"cell": {"a": 5.561, "c": 4.758}, "sites": [["W", "8h", 0.1699, 0.6699, 0], ["B", "4a", 0, 0, 0.25]], "relaxed_in": "r²SCAN", "starting_structure": "a measured one from the Crystallography Open Database"}, "ground_state": {"method": "r²SCAN", "program": "our DFT code", "energy_above_hull_meV_per_atom": 0, "magnetic_order": "none"}, "notes_on_the_results": {"notes": ["The imaginary modes weren't calculated again with more k-points, although too few can make one where the bands are steep.", "There are imaginary modes at 1 of the 4 wavevectors that were calculated. The lowest calculated mode is 74i cm⁻¹ at Γ. It has 73% of its kinetic energy on W and 27% on B. B moves furthest. So the crystal, as calculated, would distort at 0 K, unless zero-point motion prevents it. Heat can make such a structure stable, which harmonic phonons can't show.", "The sums over the modes don't count as values, since they need every mode to be real. With every imaginary mode, which is 0.4% of all, taken as a real one of the same size, the sums over the zone give a mean frequency of 270 cm⁻¹, a zero-point energy of 50.2 meV per atom, and at 298 K an entropy of 25.8 and a heat capacity of 21.0 J/(K·mol of atoms). The lowest gap in the spectrum runs from 225 to 336 cm⁻¹."]}, "run_times": {"this_property": ["Our DFT code, r²SCAN single point, 15 runs: from 16 s (6 atoms, 1,400 k-points) to 65 s (12 atoms, 700 k-points) on 16 vCPUs (Intel Xeon), summing to 11 min.", "phonopy, phonon spectrum and thermal properties from given force constants (6 atoms): 2 s on 4 vCPUs (Intel Xeon).", "phonopy, phonon density of states from given force constants (6 atoms): 2 s on 4 vCPUs (Intel Xeon).", "phonopy, phonon dispersion from given force constants (6 atoms): 2 s on 4 vCPUs (Intel Xeon).", "Together these used 2.8 vCPU-hours."]}}